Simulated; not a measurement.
{"formula": "RbEuI3", "space_group": "Cmcm", "property": "relaxed structure and formation energy", "method": {"name": "r²SCAN+rVV10", "program": "our DFT code"}, "notes": ["A learned potential took the relaxation's first steps, and DFT finished it. No distortion of lower symmetry was looked for, except any that an order of spins or orbitals brings, so the crystal may be unstable against one.", "The values with spin–orbit coupling rest on a further run, with no atom moved and the spins started along c. All the others leave it out. In our tests on six compounds, our DFT code and VASP differed by 0.01 eV per atom on average in the coupling's effect on the formation energy.", "The hull is built from a list of measured and predicted phases of these elements, in the same method. Most of those were relaxed by a learned potential and then loosely by DFT, which in a few left the potential's cell as it was.", "A label such as I1 counts that element's sites, in the structure's order.", "The formation energy is relative to bcc Rb, distorted bcc Eu (antiferromagnetic in r²SCAN+rVV10) and solid I₂.", "r²SCAN can make the volume of a compound of divalent Eu 5% too small.", "With spin–orbit coupling a gap in r²SCAN+rVV10 is usually too narrow, so it needn't be nearer the real one than the gap without.", "r²SCAN+rVV10 can choose the wrong magnetic order, or give one to a crystal that really has none."], "caution": "Some of these results are doubtful; see the notes after them.", "structure": {"cell": {"a": 4.7, "b": 15.343, "c": 12.032}, "sites": [["Rb", "4c", 0, 0.2507, 0.25], ["Eu", "4a", 0, 0, 0], ["I", "4c", 0, 0.9303, 0.25], ["I", "8f", 0, 0.3603, 0.5551]], "relaxed_in": "r²SCAN+rVV10", "before_relaxation": {"source": "a calculated one, made by putting other elements into a structure from the Materials Project or the Crystallography Open Database and relaxing it with the learned potential PET-OMat", "space_group": "Cmcm", "cell": {"a": 4.813, "b": 15.892, "c": 12.198}, "sites": [["Rb", "4c", 0, 0.2532, 0.25], ["Eu", "4a", 0, 0, 0], ["I", "4c", 0, 0.9306, 0.25], ["I", "8f", 0, 0.3651, 0.5541]]}}, "values": {"formation_energy_eV_per_atom": -1.819, "energy_above_hull_meV_per_atom": 0, "cohesive_energy_eV_per_atom": 3.34, "band_gap_eV": 1.06, "gap_is_direct": true, "least_direct_gap_eV": 1.06, "density_g_per_cm3": 4.73, "volume_Å3_per_atom": 43.38, "magnetic_order": "ferromagnetic", "kind_of_order_is_decided_in_this_method": false, "net_moment_μB_per_formula_unit": 7.0, "formation_energy_with_spin_orbit_eV_per_atom": -1.8, "band_gap_with_spin_orbit_eV": 0.77, "dimensions_of_bonding": 3, "is_polar": false, "nearest_neighbours_Å": {"Eu–I": 3.19, "Rb–I": 3.62}, "neighbours": {"Rb": "8 I (2 at 3.62, 4 at 3.73 and 2 at 4.04 Å)", "Eu": "6 I (2 at 3.19 and 4 at 3.25 Å) [EuI₆ octahedron]", "I1": "2 Eu at 3.19 Å (141° apart) and 2 Rb at 3.62 Å", "I2": "2 Eu at 3.25 Å (93° apart) and 3 Rb (2 at 3.73 and 1 at 4.04 Å)"}, "lowest_mixture_of_other_formulas": [{"formula": "RbEu2I5", "space_group": "P2_1/c", "share_of_atoms": 0.686, "formation_energy_eV_per_atom": -1.847, "structure_is_from": "the Materials Project"}, {"formula": "Rb4EuI6", "space_group": "R-3c", "share_of_atoms": 0.314, "formation_energy_eV_per_atom": -1.761, "structure_is_by_analogy": true}], "energy_above_that_mixture_meV_per_atom": 0}, "notes_on_the_results": {"notes": ["The lowest orders that were compared lie within 1 meV per magnetic atom of each other, so in this method the crystal would order only below about 10 K, if at all, unless other pairs of spins couple more strongly.", "Through its 6 I, Eu shares edges with 2 Eu, and corners with 2 Eu (Eu–I–Eu 141°). That count leaves out Rb.", "Another structure of this formula, one built by analogy with a form of RbCaI₃, in space group Pnma, lies 2 meV per atom above the crystal, which counts as a tie, and its volume is about 2% smaller.", "The relaxed crystal is itself among the listed phases, one built by analogy with a form of RbSrI₃.", "The magnetic order is undecided, since the lowest states are too close to rank with confidence.", "The gap depends on the order: in r²SCAN+rVV10 and on the same k-points, another state, with opposed spins and no net moment, has a gap that is 0.12 eV wider.", "The band gap is direct, at the zone-boundary point k = (0, 1, 0). Both edges of the gap belong to the majority spin. The valence bands are as high at Γ, to within 0.01 eV. r²SCAN puts europium's filled 4f states too high, so the real gap may be much wider than r²SCAN's. Here k is in the reciprocal axes of the conventional cell."], "on_the_method": {"known_error": "On compounds with a large volume per atom in our tests, it missed measured formation enthalpies by 0.06 eV per atom and volumes by 1.7% on average. Its competing phases and elements may have used any of our builds. Put on one zero, their energies agreed within 0.13 meV per atom in nine of ten, but about one magnetic run in fifty ended in another state."}}, "run_times": {"relaxation_and_ground_state": ["Our DFT code, r²SCAN+rVV10 single point, 9 runs (spin-polarised): from 25 s (10 atoms, 24 k-points, light settings) to 42 s (20 atoms, 12 k-points, light settings) on 4 vCPUs (Intel Xeon), summing to 5.1 min.", "Our DFT code, r²SCAN+rVV10 single point, 6 runs (spin-polarised, light settings): from 9 s (20 atoms, 12 k-points) to 60 s (40 atoms, 16 k-points) on 16 vCPUs, summing to 2.3 min.", "Our DFT code, r²SCAN+rVV10 relaxation, 4 runs (spin-polarised): from 27 s (10 atoms, 24 k-points, 6 steps) to 49 s (20 atoms, 48 k-points, 2 steps) on 16 vCPUs (Intel Xeon), summing to 2.3 min.", "Our DFT code, r²SCAN+rVV10 single point with band energies, 2 runs (10 atoms, 96 k-points, spin-polarised): 23 s (bands at 8 k-points) and 39 s (bands at 49 k-points) on 16 vCPUs (Intel Xeon).", "Our DFT code, r²SCAN+rVV10 single point with band energies (10 atoms, 20 k-points, bands at 9 k-points, spin-polarised): 38 s on 4 vCPUs (Intel Xeon).", "Our DFT code, r²SCAN+rVV10+SOC single point with band energies, 2 runs (10 atoms, 20 k-points): 17 s (bands at 9 k-points) and 73 s (with a search for the band edges over many further k-points) on 16 vCPUs.", "Together these used 2.3 vCPU-hours."]}}